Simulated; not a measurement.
{"material": "HfO2 with Ti on 6.25% of the cation sites, as a (001) film at -2% biaxial strain", "series": ["Fluorite oxides with 2 Ti on cation sites, in a cell of 32 formula units, as a (001) film at -2% strain: the host changes", "HfO2 with 2 X on cation sites, in a cell of 32 formula units, as a (001) film at -2% strain: the element X changes", "HfO2 with 2 Ti on cation sites, in a cell of 32 formula units, as a (001) film: the strain changes", "HfO2 with n Ti on cation sites, in a cell of 32 formula units, as a (001) film at -2% strain: the number n changes"], "method": "Plane-wave PAW DFT in our DFT code, with static nuclei, in a neutral periodic cell of 32 formula units, Hf30Ti2O64. Structures were searched with the learned potential PET-MAD, which also proposed the steps, and relaxed on r²SCAN+rVV10's forces at the k-point (¼, ¼, ¼). Values in r²SCAN, PBEsol and LDA are each relaxed again in that functional, on its own lattice, and HSE06's are single points on the r²SCAN+rVV10 structures. Energies, gaps and charges are taken on four k-points that include Γ, after a search for lower electronic states, which also tries spin in the main method, and in the others if the gap is narrow. A gap is between the last filled and the first empty level there, a defect's included. The smooth cutoff is centred at 570 eV, or 510 eV in HSE06. The film is a bulk cell with no surfaces, whose plane is held at this strain from the same composition's stress-free polar phase (positive is tensile). It can stretch and shear out of that plane. The polar phase's long axis is a, its polar and spacer layers alternate along b, and its polar axis is c. Space groups are those of the pure oxides. Each phase was tested for a plateau by relaxing its atoms further, towards 0.001 eV/Å, and then its cell if they moved, and any fall of over 0.5 meV per formula unit was kept. The cations are in one fixed quasi-random arrangement. Coordinations are Hoppe's effective ones, with their weighted bond lengths. The search for the tetragonal phase leans against forms in which Hf and Zr lose their eighth bond, and of two searches for a sevenfold phase, one that keeps it whole is preferred to one that half collapses. Each rival phase is clamped to the same plane, in the lowest of the orientations that fit it best. The polar phase has the film's named orientation, and is listed again in its own lowest one, which is the fair match for its rivals. Lattices are in the first one's axes. The orientations that are tried follow the pure phase's shape and symmetry, so with dopants or vacancies an untried one can lie lower. The other methods keep the main one's orientations, which needn't be their lowest, as the functionals differ in how far they favour a denser one. A phase that wasn't found may last in an orientation that fits less well. Two cells' levels are lined up by the mean electrostatic potential at their O atoms. There is no vibrational, surface or interface energy.", "known_errors": ["The checks against measurements give mean differences, for r²SCAN+rVV10 unless another method is named. Our marks were set beforehand. A value's is in brackets, and changes between compositions or stresses have to be within 50% of their size, with 80% going the right way.", "The polar phase's lattice constants, against measured ones of HfO2 with Ce, Y or Zr and of ZrO2: 0.6% off on 16 values (mark 1%). This met our marks.", "The HSE06 gap, against a film of Hf0.5Zr0.5O2: 6% too high on 1 value (mark 10%). This met our marks.", "The tetragonal phase's energy over the monoclinic's at 0 K, against the heats of that change in hot HfO2 and ZrO2: 28% too high on 2 values (mark 30%); the change is 98% off. This missed our marks.", "Whether the dopants with which one lab found a high remanent polarisation (Y, La, Sr, Ba, Nd, Sm and Er) favour polar over monoclinic HfO2, at 6.25%, more than those with a low one (Al, Ga, In, Mg, Co and Ni): 42 of 42 pairs go the right way. This met our marks. The order within either group wasn't tested.", "Which way HfO2's phases move with more Y, Sr, Ba, Mg or Ce, against experiment: 5 of 6 go the right way. This met our marks. The wrong one is Mg's.", "Other dopants weren't checked, nor the effects of vacancies or strain.", "VASP's r²SCAN+rVV10 differs by 6% on 23 energies (of 36 meV per formula unit on average).", "In undoped crystals, on 33 energies (of 47 meV per formula unit on average), the differences from the RPA are 6% for r²SCAN+rVV10, 33% for r²SCAN, 13% for PBEsol, 35% for LDA and 50% for HSE06.", "A doped cell's stress-free phases are searched twice, the second time harder. So a lower form may remain.", "Another quasi-random arrangement of the dopants changed 84 energies between phases by 24% on average, and 28 meV per formula unit at most."], "doubts": ["Some of these results are doubtful; see the notes after them."], "energy_over_the_polar_phase_meV_per_formula_unit": {"monoclinic (P2₁/c)": {"r²SCAN+rVV10": -41.5, "r²SCAN": -57.1, "PBEsol": -56.5, "LDA": -45.6, "HSE06": -62.3, "methods_agree_on_the_sign": "yes"}, "antipolar orthorhombic (Pbca)": {"r²SCAN+rVV10": -45.3, "r²SCAN": -37.4, "PBEsol": -41.4, "LDA": -46.3, "HSE06": -49.1, "methods_agree_on_the_sign": "yes"}, "tetragonal (P4₂/nmc)": {"r²SCAN+rVV10": 45.2, "r²SCAN": 40.0, "PBEsol": 38.9, "LDA": 43.5, "HSE06": 24.2, "methods_agree_on_the_sign": "yes"}, "non-polar orthorhombic (Pbcn)": {"r²SCAN+rVV10": 7.7, "r²SCAN": -34.2, "PBEsol": 8.6, "LDA": 65.6, "HSE06": -69.9, "methods_agree_on_the_sign": "no"}, "best-oriented polar": {"r²SCAN+rVV10": -21.4, "r²SCAN": -18.5, "PBEsol": -20.6, "LDA": -22.8, "HSE06": -32.4, "methods_agree_on_the_sign": "yes"}}, "lowest_of_these": {"r²SCAN+rVV10": "antipolar", "r²SCAN": "monoclinic", "PBEsol": "monoclinic", "LDA": "antipolar or monoclinic (within 2 meV)", "HSE06": "Pbcn"}, "changes": {"from": "HfO2 with Ti on 6.25% of the cation sites, as a (001) film at 0% biaxial strain", "the monoclinic (P2₁/c) phase's energy over that of the polar phase in the film's named orientation, in meV per formula unit": {"r²SCAN+rVV10": 0.5, "r²SCAN": -1.8, "PBEsol": 1.4, "LDA": 3.1, "HSE06": -1.4, "methods_agree_on_the_sign": "too close to tell"}, "the antipolar orthorhombic (Pbca) phase's energy over that of the polar phase in the film's named orientation, in meV per formula unit": {"r²SCAN+rVV10": -29.9, "r²SCAN": -27.4, "PBEsol": -28.5, "LDA": -30.4, "HSE06": -42.8, "methods_agree_on_the_sign": "yes"}, "the tetragonal (P4₂/nmc) phase's energy over that of the polar phase in the film's named orientation, in meV per formula unit": {"r²SCAN+rVV10": -13.7, "r²SCAN": -13.5, "PBEsol": -14.3, "LDA": -13.2, "HSE06": -24.2, "methods_agree_on_the_sign": "yes", "note": "In the other case the tetragonal cell has lost many of its eighth bonds."}, "the non-polar orthorhombic (Pbcn) phase's energy over that of the polar phase in the film's named orientation, in meV per formula unit": {"r²SCAN+rVV10": -57.0, "r²SCAN": -58.7, "PBEsol": -53.4, "LDA": -52.2, "HSE06": -59.2, "methods_agree_on_the_sign": "yes"}, "the best-oriented polar phase's energy over that of the polar phase in the film's named orientation, in meV per formula unit": {"r²SCAN+rVV10": -21.4, "r²SCAN": -18.5, "PBEsol": -20.6, "LDA": -22.8, "HSE06": -32.4, "methods_agree_on_the_sign": "yes"}, "the polar phase's gap, in eV": {"r²SCAN+rVV10": 0.03, "r²SCAN": 0.02, "PBEsol": 0.02, "LDA": 0.01, "HSE06": 0.04, "methods_agree_on_the_sign": "too close to tell"}, "the polar phase's last filled and first empty levels, in eV": {"HSE06": [0.06, 0.09]}}, "phases": {"polar orthorhombic (Pca2₁)": {"search": "PET-MAD relaxed 17 starts, of which 17 kept this phase, and r²SCAN+rVV10 refined 1.", "r²SCAN+rVV10": {"a_b_c_A": [5.118, 4.899, 5.094], "angles_deg": [90.2, 90.0, 90.0], "volume_per_cation_site_A3": 31.93, "by_element": {"Ti": {"coordination": 6.4, "bond_A": 2.021, "bader_charge_e": 2.36}, "Hf": {"coordination": 6.8, "bond_A": 2.113, "bader_charge_e": 2.72}, "O": {"coordination": 3.4, "bond_A": 2.104, "bader_charge_e": -1.35}}, "mean_anion_shifts_from_fluorite_A": {"tetragonal_along_a": 0.341, "polar_along_c": 0.303, "antipolar_along_c": 0.303}, "mean_stress_in_the_plane_GPa": -10.4, "rms_shift_from_the_pure_phase_A": 0.07}, "r²SCAN": {"a_b_c_A": [5.137, 4.911, 5.107], "angles_deg": [90.2, 90.0, 90.0]}, "PBEsol": {"a_b_c_A": [5.114, 4.899, 5.095], "angles_deg": [90.2, 90.0, 90.0]}, "LDA": {"a_b_c_A": [5.067, 4.859, 5.053], "angles_deg": [90.2, 90.0, 90.0]}, "gap_eV": {"r²SCAN+rVV10": 3.41, "r²SCAN": 3.4, "PBEsol": 3.02, "LDA": 3.03, "HSE06": 4.71}}, "monoclinic (P2₁/c)": {"search": "PET-MAD relaxed 20 starts, of which 20 kept this phase, and r²SCAN+rVV10 refined 4.", "r²SCAN+rVV10": {"a_b_c_A": [5.118, 4.899, 5.315], "angles_deg": [98.0, 90.0, 90.0], "volume_per_cation_site_A3": 32.98, "by_element": {"Ti": {"coordination": 5.9, "bond_A": 2.0, "bader_charge_e": 2.35}, "Hf": {"coordination": 6.7, "bond_A": 2.106, "bader_charge_e": 2.71}, "O": {"coordination": 3.4, "bond_A": 2.099, "bader_charge_e": -1.34}}, "mean_stress_in_the_plane_GPa": -9.7}, "r²SCAN": {"a_b_c_A": [5.137, 4.911, 5.345], "angles_deg": [98.1, 90.0, 90.0]}, "PBEsol": {"a_b_c_A": [5.114, 4.899, 5.329], "angles_deg": [98.3, 90.0, 90.0]}, "LDA": {"a_b_c_A": [5.067, 4.859, 5.276], "angles_deg": [98.4, 90.0, 90.0]}, "gap_eV": {"r²SCAN+rVV10": 3.51, "r²SCAN": 3.48, "PBEsol": 3.09, "LDA": 3.1, "HSE06": 4.79}, "last_filled_and_first_empty_levels'_shifts_from_the_polar_phase_eV": {"HSE06": [-0.08, 0.01]}}, "antipolar orthorhombic (Pbca)": {"search": "PET-MAD relaxed 18 starts, of which 18 kept this phase, and r²SCAN+rVV10 refined 1.", "r²SCAN+rVV10": {"a_b_c_A": [5.118, 4.899, 5.207], "volume_per_cation_site_A3": 32.63, "by_element": {"Ti": {"coordination": 6.3, "bond_A": 2.042, "bader_charge_e": 2.36}, "Hf": {"coordination": 6.8, "bond_A": 2.132, "bader_charge_e": 2.73}, "O": {"coordination": 3.4, "bond_A": 2.123, "bader_charge_e": -1.35}}, "mean_stress_in_the_plane_GPa": 0.8}, "r²SCAN": {"a_b_c_A": [5.137, 4.911, 5.217], "angles_deg": [90.0, 89.9, 90.0]}, "PBEsol": {"a_b_c_A": [5.114, 4.899, 5.206], "angles_deg": [90.0, 89.9, 90.0]}, "LDA": {"a_b_c_A": [5.067, 4.859, 5.164]}, "gap_eV": {"r²SCAN+rVV10": 3.41, "r²SCAN": 3.38, "PBEsol": 3.04, "LDA": 3.06, "HSE06": 4.7}, "last_filled_and_first_empty_levels'_shifts_from_the_polar_phase_eV": {"HSE06": [-0.18, -0.19]}}, "tetragonal (P4₂/nmc)": {"search": "PET-MAD relaxed 25 starts, of which 25 kept this phase, and r²SCAN+rVV10 refined 3.", "r²SCAN+rVV10": {"a_b_c_A": [5.118, 4.899, 5.24], "angles_deg": [87.1, 89.6, 90.0], "volume_per_cation_site_A3": 32.8, "by_element": {"Ti": {"coordination": 4.6, "bond_A": 1.896, "bader_charge_e": 2.34}, "Hf": {"coordination": 6.5, "bond_A": 2.113, "bader_charge_e": 2.73}, "O": {"coordination": 3.2, "bond_A": 2.099, "bader_charge_e": -1.35}}, "mean_stress_in_the_plane_GPa": -5.6, "rms_shift_from_the_pure_phase_A": 0.27, "share_of_Hf_and_Zr_with_eight_bonds_of_those_that_vacancies_allow": 0.3}, "r²SCAN": {"a_b_c_A": [5.137, 4.911, 5.26], "angles_deg": [87.0, 89.6, 90.0]}, "PBEsol": {"a_b_c_A": [5.114, 4.899, 5.235], "angles_deg": [86.9, 89.6, 90.0]}, "LDA": {"a_b_c_A": [5.067, 4.859, 5.174], "angles_deg": [87.0, 89.6, 90.0]}, "gap_eV": {"r²SCAN+rVV10": 3.87, "r²SCAN": 3.85, "PBEsol": 3.44, "LDA": 3.44, "HSE06": 5.2}, "last_filled_and_first_empty_levels'_shifts_from_the_polar_phase_eV": {"HSE06": [-0.18, 0.31]}}, "non-polar orthorhombic (Pbcn)": {"search": "PET-MAD relaxed 17 starts, of which 17 kept this phase, and r²SCAN+rVV10 refined 1.", "r²SCAN+rVV10": {"a_b_c_A": [5.118, 4.899, 5.706], "volume_per_cation_site_A3": 35.76, "by_element": {"Ti": {"coordination": 5.6, "bond_A": 1.963, "bader_charge_e": 2.38}, "Hf": {"coordination": 5.8, "bond_A": 2.075, "bader_charge_e": 2.74}, "O": {"coordination": 2.9, "bond_A": 2.066, "bader_charge_e": -1.36}}, "mean_stress_in_the_plane_GPa": -2.0}, "r²SCAN": {"a_b_c_A": [5.137, 4.911, 5.728]}, "PBEsol": {"a_b_c_A": [5.114, 4.899, 5.711]}, "LDA": {"a_b_c_A": [5.067, 4.859, 5.652]}, "gap_eV": {"r²SCAN+rVV10": 4.03, "r²SCAN": 4.0, "PBEsol": 3.62, "LDA": 3.65, "HSE06": 5.33}, "last_filled_and_first_empty_levels'_shifts_from_the_polar_phase_eV": {"HSE06": [-0.45, 0.17]}}, "best-oriented polar": {"search": "PET-MAD relaxed 18 starts, of which 18 kept this phase, and r²SCAN+rVV10 refined 1.", "r²SCAN+rVV10": {"a_b_c_A": [5.118, 4.899, 5.238], "volume_per_cation_site_A3": 32.83, "by_element": {"Ti": {"coordination": 6.0, "bond_A": 2.017, "bader_charge_e": 2.36}, "Hf": {"coordination": 6.7, "bond_A": 2.128, "bader_charge_e": 2.73}, "O": {"coordination": 3.4, "bond_A": 2.118, "bader_charge_e": -1.35}}, "mean_stress_in_the_plane_GPa": -0.3}, "r²SCAN": {"a_b_c_A": [5.137, 4.911, 5.258]}, "PBEsol": {"a_b_c_A": [5.114, 4.899, 5.234]}, "LDA": {"a_b_c_A": [5.067, 4.859, 5.185]}, "gap_eV": {"r²SCAN+rVV10": 3.4, "r²SCAN": 3.39, "PBEsol": 3.02, "LDA": 3.03, "HSE06": 4.69}, "last_filled_and_first_empty_levels'_shifts_from_the_polar_phase_eV": {"HSE06": [-0.08, -0.09]}}}, "r²SCAN+rVV10_structure_of_the_polar_phase": {"cell_A": [[10.235, 0.0, 0.0], [0.0, 9.797, 0.0], [-0.001, -0.038, 10.188]], "fractional_positions": {"Ti": "0.0187 0.0069 0.9994; 0.2313 0.5067 0.2500", "Hf": "0.0173 0.0099 0.4997; 0.9848 0.2390 0.2481; 0.9834 0.2394 0.7511; 0.0186 0.5109 0.0023; 0.0178 0.5090 0.4976; 0.9863 0.7408 0.2505; 0.9837 0.7412 0.7495; 0.2317 0.0108 0.2477; 0.2319 0.0091 0.7521; 0.2637 0.2408 0.0001; 0.2663 0.2412 0.4999; 0.2325 0.5106 0.7493; 0.2664 0.7406 0.0021; 0.2657 0.7377 0.4968; 0.5159 0.0114 0.0014; 0.5159 0.0092 0.4999; 0.4836 0.2427 0.2524; 0.4829 0.2409 0.7502; 0.5163 0.5103 0.9999; 0.5164 0.5100 0.4992; 0.4813 0.7378 0.2492; 0.4824 0.7405 0.7496; 0.7339 0.0094 0.2488; 0.7334 0.0108 0.7504; 0.7694 0.2382 0.9991; 0.7670 0.2401 0.4998; 0.7343 0.5099 0.2496; 0.7337 0.5106 0.7516; 0.7669 0.7435 0.0025; 0.7667 0.7400 0.5001", "O": "0.1293 0.1483 0.1242; 0.1200 0.1478 0.3751; 0.1307 0.1478 0.6263; 0.1156 0.1444 0.8791; 0.0688 0.4159 0.1880; 0.1883 0.4143 0.4284; 0.0647 0.4125 0.6813; 0.1851 0.4130 0.9310; 0.1353 0.6434 0.1291; 0.1213 0.6450 0.3730; 0.1292 0.6488 0.6247; 0.1190 0.6507 0.8770; 0.0627 0.9138 0.1766; 0.1846 0.9112 0.4295; 0.0636 0.9136 0.6828; 0.1813 0.9171 0.9399; 0.3796 0.1089 0.1264; 0.3690 0.1013 0.3750; 0.3793 0.1014 0.6259; 0.3680 0.1034 0.8762; 0.3106 0.3475 0.1904; 0.4384 0.3337 0.4381; 0.3138 0.3373 0.6843; 0.4351 0.3365 0.9362; 0.3781 0.6009 0.1250; 0.3660 0.5968 0.3696; 0.3792 0.6019 0.6229; 0.3694 0.6026 0.8745; 0.3150 0.8390 0.1828; 0.4359 0.8334 0.4346; 0.3121 0.8360 0.6844; 0.4337 0.8389 0.9333; 0.6316 0.1489 0.1254; 0.6198 0.1477 0.3745; 0.6295 0.1484 0.6247; 0.6196 0.1484 0.8752; 0.5641 0.4142 0.1848; 0.6867 0.4134 0.4334; 0.5637 0.4147 0.6851; 0.6869 0.4137 0.9350; 0.6307 0.6482 0.1247; 0.6194 0.6477 0.3745; 0.6300 0.6480 0.6249; 0.6196 0.6496 0.8756; 0.5628 0.9134 0.1838; 0.6866 0.9140 0.4349; 0.5634 0.9138 0.6843; 0.6854 0.9148 0.9351; 0.8849 0.0976 0.1199; 0.8707 0.1016 0.3729; 0.8798 0.1017 0.6242; 0.8721 0.1009 0.8752; 0.8167 0.3359 0.1831; 0.9368 0.3353 0.4338; 0.8136 0.3361 0.6853; 0.9362 0.3397 0.9332; 0.8822 0.6031 0.1258; 0.8703 0.6017 0.3750; 0.8807 0.6016 0.6254; 0.8707 0.6084 0.8771; 0.8129 0.8340 0.1883; 0.9372 0.8356 0.4350; 0.8137 0.8362 0.6863; 0.9387 0.8487 0.9396"}}, "notes_on_the_results": {"doubts": ["The cell that is listed as tetragonal is so only on average. It has distorted with the cell's own period, and only 30% of the Hf and Zr that could have eight bonds keep them. An undistorted tetragonal phase would lie higher."]}, "run_times": ["one phase's search with PET-MAD, and its r²SCAN+rVV10 relaxations in our DFT code, 5 runs (96 atoms): 180 to 421 s each on 4 vCPUs (AMD EPYC).", "one phase's search with PET-MAD, and its r²SCAN+rVV10 relaxations in our DFT code, 5 runs (96 atoms): 135 to 474 s each on 8 vCPUs (AMD EPYC).", "tighter r²SCAN+rVV10 relaxations of the phases in our DFT code, 7 runs (96 atoms): 90 to 261 s each on 8 vCPUs (Intel Xeon).", "one phase's r²SCAN+rVV10 relaxations in our DFT code as a clamped film, with starts and steps from PET-MAD, 6 runs (96 atoms): 207 to 614 s each on 8 vCPUs (AMD EPYC, Intel Xeon).", "r²SCAN+rVV10 single points in our DFT code, with a search for lower electronic states and Bader charges (96 atoms): 5,206 s on 8 vCPUs (Intel Xeon).", "the phases, bands and saddle relaxed again in r²SCAN, in our DFT code, with steps from PET-MAD (96 atoms): 2,523 s on 8 vCPUs (Intel Xeon).", "tighter r²SCAN relaxations of the phases in our DFT code (96 atoms): 865 s on 8 vCPUs (Intel Xeon).", "r²SCAN single points in our DFT code, with a search for lower electronic states (96 atoms): 967 s on 8 vCPUs (AMD EPYC).", "the phases, bands and saddle relaxed again in PBEsol, in our DFT code, with steps from PET-MAD (96 atoms): 4,490 s on 8 vCPUs (Intel Xeon).", "tighter PBEsol relaxations of the phases in our DFT code (96 atoms): 262 s on 8 vCPUs (AMD EPYC).", "PBEsol single points in our DFT code, with a search for lower electronic states (96 atoms): 318 s on 8 vCPUs (Intel Xeon).", "the phases, bands and saddle relaxed again in LDA, in our DFT code, with steps from PET-MAD (96 atoms): 1,626 s on 8 vCPUs (Intel Xeon).", "tighter LDA relaxations of the phases in our DFT code (96 atoms): 242 s on 8 vCPUs (Intel Xeon).", "LDA single points in our DFT code, with a search for lower electronic states (96 atoms): 275 s on 8 vCPUs (AMD EPYC).", "HSE06 single points in our DFT code, with a search for lower electronic states (96 atoms): 4,693 s on 16 vCPUs (AMD EPYC)."]}